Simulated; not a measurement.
{"formula": "TaNb2W3Mo6", "space_group": "Immm", "property": "relaxed structure and formation energy", "method": {"name": "r²SCAN", "program": "dft", "known_error": "On alloys and other crystals with few anions or none in our tests, it missed measured formation enthalpies by 0.05 eV per atom and volumes by 1.5% on average. Its competing phases and elements may have used any of our builds. Put on one zero, their energies agreed within 0.13 meV per atom in nine of ten, but about one magnetic run in fifty ended in another state."}, "notes": ["A learned potential took the relaxation's first steps, and DFT finished it. No distortion of lower symmetry was looked for, except any that an order of spins or orbitals brings, so the crystal may be unstable against one.", "The values with spin–orbit coupling rest on a further run, with no atom moved. All the others leave it out.", "The hull is built from a list of measured and predicted phases of these elements, in the same method. Most of those were relaxed by a learned potential and then loosely by DFT, which in a few left the potential's cell as it was.", "In our tests the cohesive energies of 22 transition metals missed by 0.4 eV per atom on average, and a compound carries its elements' errors in proportion.", "The states at the Fermi level are averaged over about 0.1 eV.", "A label such as W1 counts that element's sites, in the structure's order.", "The formation energy is relative to bcc Ta, bcc Nb, bcc W and bcc Mo.", "Our list of phases has no other structure of this formula, so none was compared."], "structure": {"cell": {"a": 4.505, "b": 6.377, "c": 13.515}, "sites": [["Ta", "2a", 0, 0, 0], ["Nb", "4i", 0, 0, 0.3331], ["W", "2d", 0.5, 0, 0.5], ["W", "4j", 0.5, 0, 0.1659], ["Mo", "4h", 0, 0.2494, 0.5], ["Mo", "8l", 0, 0.2503, 0.1669]], "relaxed_in": "r²SCAN", "before_relaxation": {"source": "a calculated one from the Alexandria database", "space_group": "Immm", "cell": {"a": 4.529, "b": 6.389, "c": 13.587}, "sites": [["Ta", "2a", 0, 0, 0], ["Nb", "4i", 0, 0, 0.3331], ["W", "2d", 0.5, 0, 0.5], ["W", "4j", 0.5, 0, 0.166], ["Mo", "4h", 0, 0.2498, 0.5], ["Mo", "8l", 0, 0.2502, 0.1668]]}}, "values": {"formation_energy_eV_per_atom": -0.117, "energy_above_hull_meV_per_atom": 2, "cohesive_energy_eV_per_atom": 6.66, "band_gap_eV": 0.0, "states_at_fermi_level_per_eV_per_atom": 0.48, "unenhanced_sommerfeld_coefficient_mJ_per_K2_per_mol_of_atoms": 1.13, "density_g_per_cm3": 12.78, "volume_Å3_per_atom": 16.18, "magnetic_order": "none", "formation_energy_with_spin_orbit_eV_per_atom": -0.113, "band_gap_with_spin_orbit_eV": 0.0, "states_at_fermi_level_with_spin_orbit_per_eV_per_atom": 0.47, "dimensions_of_bonding": 3, "is_polar": false, "nearest_neighbours_Å": {"W–Mo": 2.75, "Nb–Mo": 2.76, "Ta–Mo": 2.76}, "neighbours": {"Ta": "8 Mo at 2.76 Å and 6 W (4 at 3.18 and 2 at 3.19 Å)", "Nb": "8 Mo at 2.76 Å and 6 W at 3.19 Å", "W1": "8 Mo at 2.76 Å, 4 Nb at 3.19 Å and 2 Ta at 3.19 Å", "W2": "8 Mo (2 at 2.75, 4 at 2.76 and 2 at 2.77 Å), 2 Ta at 3.18 Å and 4 Nb at 3.19 Å", "Mo1": "4 W (2 at 2.75 and 2 at 2.76 Å), 2 Nb at 2.76 Å, 2 Ta at 2.76 Å and 6 Mo (1 at 3.18, 4 at 3.19 and 1 at 3.20 Å)", "Mo2": "3 Nb at 2.76 Å, 4 W (3 at 2.76 and 1 at 2.77 Å), 1 Ta at 2.76 Å and 6 Mo (3 at 3.18 and 3 at 3.19 Å)"}, "lowest_mixture_of_other_formulas": [{"formula": "NbWMo2", "space_group": "Fm-3m", "share_of_atoms": 0.667, "formation_energy_eV_per_atom": -0.107, "structure_is_from": "OQMD"}, {"formula": "Ta2W3Mo4", "space_group": "P-3m1", "share_of_atoms": 0.25, "formation_energy_eV_per_atom": -0.131, "structure_is_from": "Alexandria"}, {"formula": "TaMo2", "space_group": "I4/mmm", "share_of_atoms": 0.083, "formation_energy_eV_per_atom": -0.182, "structure_is_from": "OQMD"}], "energy_above_that_mixture_meV_per_atom": 2}, "notes_on_the_results": {"notes": ["The relaxed crystal is itself among the listed phases, one from Alexandria.", "No lower state came from starting with parallel spins."]}, "run_times": {"relaxation_and_ground_state": ["The learned potential PET-MAD, first guess at the structure, which DFT may not use (12 atoms): 13 s on 4 vCPUs (AMD EPYC).", "r²SCAN single point, 4 runs (12 atoms): from 9 s (160 k-points, light settings) to 17 s (160 k-points, spin-polarised, light settings) on 4 vCPUs (AMD EPYC), summing to 58 s.", "r²SCAN single point (12 atoms, 480 k-points): 13 s on 16 vCPUs (AMD EPYC).", "r²SCAN relaxation, 2 runs (12 atoms, 5 steps): 12 s (192 k-points) and 20 s (480 k-points) on 16 vCPUs (AMD EPYC).", "r²SCAN single point with band energies (12 atoms, 240 k-points, bands at 220 k-points): 13 s on 16 vCPUs (AMD EPYC).", "r²SCAN single point with density of states (12 atoms, 135 k-points, 1,080-point k-mesh for the density of states): 17 s on 16 vCPUs (AMD EPYC).", "r²SCAN+SOC single point with density of states (12 atoms, 135 k-points, 1,080-point k-mesh for the density of states): 44 s on 16 vCPUs (AMD EPYC).", "Together these used 36 vCPU-minutes."]}}